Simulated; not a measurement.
{"formula": "Cs2BeCrSe4", "space_group": "Fddd", "property": "band gap", "method": {"name": "HSE06, without phonons or spin–orbit coupling", "program": "dft", "known_error": "In our tests on 44 magnetic insulators of 3d metals, HSE06 missed the measured gap, mostly an edge of absorption, by 0.7 eV on average, and was usually too wide."}, "notes": ["The least direct gap is taken within one spin.", "HSE06's band edges were sought on its k-mesh, at points where the ground state's bands lie at or near their edges, and where its own levels pointed to a narrower gap. So a place that symmetry doesn't fix is usually taken from those bands, and is only rough.", "HSE06 can open a false gap in a magnetic chalcogenide, pnictide or intermetallic compound of V, Cr, Fe, Co or Ni that is really a metal, or make a real gap far too wide: in one of our tests three times the measured one.", "Coordinates of k are in the reciprocal axes of the conventional cell.", "The remaining notes are on the crystal's structure and ground state.", "r²SCAN+rVV10 can choose the wrong magnetic order, or give one to a crystal that really has none."], "caution": "The crystal's structure or ground state is in some doubt; see the notes after the results.", "structure": {"origin_choice": 2, "cell": {"a": 5.75, "b": 13.884, "c": 25.064}, "sites": [["Cs", "16g", 0.125, 0.125, 0.447], ["Be", "8a", 0.125, 0.125, 0.125], ["Cr", "8b", 0.125, 0.125, 0.625], ["Se", "32h", 0.1193, 0.2862, 0.324]], "relaxed_in": "r²SCAN+rVV10", "starting_structure": "a calculated one from the Alexandria database"}, "values": {"band_gap_eV": 1.49, "gap_type": "indirect, but nearly direct", "valence_top_at": "near k = (0.45, 0, 0)", "conduction_bottom_at": "near k = (0.42, 0, 0.52)", "least_direct_gap_eV": 1.51, "least_direct_gap_at": "near k = (0.45, 0, 0)"}, "ground_state": {"method": "r²SCAN+rVV10", "program": "dft", "energy_above_hull_meV_per_atom": 36, "band_gap_eV": 0.66, "magnetic_order": "ferromagnetic", "kind_of_order_is_decided_in_this_method": false}, "notes_on_the_results": {"notes": ["At their nearest, the two edges' k-points lie 0.13 Å⁻¹ apart.", "Both edges belong to the majority spin.", "The remaining notes are on the crystal's structure and ground state.", "The magnetic order is undecided, since the lowest states are too close to rank with confidence."]}, "run_times": {"this_property": ["HSE06 single point with band energies (16 atoms, 24 k-points, bands at 3 k-points, spin-polarised): 90 s on 32 vCPUs (Intel Xeon)."]}}